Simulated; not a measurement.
{"formula": "Rb2SrCdI6", "space_group": "R-3", "property": "Bader charges", "method": {"name": "r²SCAN+rVV10, with Bader's analysis of the density", "program": "our DFT code", "known_error": "In our tests on over 100 crystals, our DFT code's and VASP's mean charges of an element differed by 0.01 e in the median, and by about 0.3 e at most, in perchlorates, where our DFT code's match a calculation with all the electrons."}, "notes": ["A Bader charge is not an oxidation state: in a salt it's usually smaller, and in an alloy it also counts how the atoms share the space.", "Our own script averages the atoms' charges, and gives any maximum of the density on a bond between two like atoms of a non-metal or metalloid to those atoms.", "The values leave out spin–orbit coupling.", "The remaining notes are on the crystal's structure and ground state.", "The gap of a halide in r²SCAN+rVV10 is typically 25 to 35% too narrow, by our tests.", "With spin–orbit coupling a gap in r²SCAN+rVV10 is usually too narrow, so it needn't be nearer the real one than the gap without."], "caution": "The crystal's structure or ground state is in some doubt; see the notes after the results.", "values": {"mean_charges_e": {"Rb": 0.85, "Sr": 1.53, "Cd": 0.94, "I": -0.7}, "mean_basin_volumes_Å3": {"Rb": 32.4, "Sr": 20.3, "Cd": 18.5, "I": 55.6}}, "structure": {"cell": {"a": 8.677, "c": 20.217}, "sites": [["Rb", "6c", 0, 0, 0.2674], ["Sr", "3a", 0, 0, 0], ["Cd", "3b", 0, 0, 0.5], ["I", "18f", 0.0196, 0.4245, 0.2492]], "relaxed_in": "r²SCAN+rVV10", "starting_structure": "a calculated one from the Alexandria database"}, "ground_state": {"method": "r²SCAN+rVV10", "program": "our DFT code", "energy_above_hull_meV_per_atom": 53, "magnetic_order": "none"}, "notes_on_the_results": {"notes": ["The remaining notes are on the crystal's structure and ground state.", "The crystal's relaxation moved far from the starting structure.", "The crystal's relaxation began in space group R3 with 10 atoms in the primitive cell, and ended within 0.03 Å of the higher symmetry of space group R-3."]}, "run_times": {"this_property": ["Our DFT code, r²SCAN+rVV10 single point with Bader charges (10 atoms, 98 k-points): 37 s on 4 vCPUs (Intel Xeon)."]}}